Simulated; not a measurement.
{"formula": "ScFeNiP2", "space_group": "I-4m2", "property": "magnetic moments under pressure", "method": {"name": "r²SCAN, from cells of slightly less and more volume with the shape and atoms relaxed, at 0 K", "program": "dft", "known_error": "In our tests of r²SCAN on three strongly magnetic metals, the net moment's fall with pressure was within 12% of the measured one in two of them, but three times too small in YFe₂, and in 29 crystals whose d ln m/d ln V was 1 or more, another meta-GGA found no magnetic order in half, and typically differed by a factor of two in the rest."}, "notes": ["The remaining notes are on the crystal's structure and ground state.", "r²SCAN puts the magnetic metals Cr, Fe and Co too low in energy beside many of their compounds, so one that has been made can seem unstable, most of all where that element is among its competing phases.", "r²SCAN can give a metal moments that are too large, or that the real one lacks, and can choose the wrong order."], "caution": "The crystal's structure or ground state is in some doubt; see the notes after the results.", "structure": {"cell": {"a": 3.753, "c": 9.211}, "sites": [["Sc", "2a", 0, 0, 0], ["Fe", "2c", 0, 0.5, 0.25], ["Ni", "2d", 0, 0.5, 0.75], ["P", "4e", 0, 0, 0.378]], "relaxed_in": "r²SCAN", "starting_structure": "a calculated one from the Open Quantum Materials Database"}, "values": {"log_moment_slope_with_log_volume": 2.03, "hydrostatic_bulk_modulus_GPa": 158}, "ground_state": {"method": "r²SCAN", "program": "dft", "energy_above_hull_meV_per_atom": 40, "magnetic_order": "ferromagnetic", "kind_of_order_is_decided_in_this_method": false}, "notes_on_the_results": {"notes": ["With 2% less and more volume (steps of 0.02 in ln V), and the shape and atoms relaxed, in the same magnetic order, the pressure changes by +3.32 and −3.01 GPa, which is a bulk modulus of 158 GPa. Each 1% of volume changes a by 0.37% and c by 0.26%.", "The integral of the spin density's size, which is 0.42 μB per atom, changes by −4.10% when squeezed and by +4.01% when stretched, so d ln m/d ln V is 2.03. The net moment changes by −0.063 and +0.059 μB per formula unit.", "The remaining notes are on the crystal's structure and ground state.", "The magnetic order is undecided, since the lowest states are too close to rank with confidence."]}, "run_times": {"this_property": ["r²SCAN relaxation in a fixed cell, 5 runs (5 atoms, 1,600 k-points, spin-polarised): from 10 s (1 step) to 27 s (2 steps) on 16 vCPUs (Intel Xeon), summing to 94 s."]}}